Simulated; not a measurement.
{"formula": "Cs3GeS3", "space_group": "C2/m", "property": "spin–orbit splittings at the band edges", "method": {"name": "r²SCAN with spin–orbit coupling", "program": "dft", "known_error": "In our tests on 11 semiconductors with no atom heavier than tellurium, r²SCAN's split-off energies were typically 5% under the measured ones (in Carrier and Wei, arXiv:cond-mat/0403409), while its gaps are usually too narrow, and its spin splittings have had only one test against measurement (Sakano et al., arXiv:1205.3005)."}, "notes": ["The bands, and so the gap, were made self-consistent with spin–orbit coupling, with no atom moved.", "The crystal has an inversion, which with time reversal keeps every level twofold, so no band's spins are split.", "Coordinates of k are in the reciprocal axes of the conventional cell.", "The remaining notes are on the crystal's structure and ground state.", "The gap in r²SCAN+rVV10 is typically 20 to 30% too narrow, by our tests."], "structure": {"cell": {"a": 9.297, "b": 13.326, "c": 8.602, "beta": 115.08}, "sites": [["Cs", "4e", 0.25, 0.25, 0], ["Cs", "4h", 0, 0.1711, 0.5], ["Cs", "4i", 0.2721, 0, 0.3145], ["Ge", "4i", 0.3881, 0, 0.8507], ["S", "4i", 0.1509, 0, 0.8603], ["S", "8j", 0.0919, 0.363, 0.2893]], "relaxed_in": "r²SCAN+rVV10", "starting_structure": "a guess, made by putting other elements into another crystal's structure, and relaxing or resizing it with learned potentials"}, "values": {"r²SCAN_gap_without_the_coupling_eV": 2.54, "r²SCAN_gap_with_the_coupling_eV": 2.53, "valence_top_at": "near k = (0.21, 1, −0.04)", "conduction_bottom_at": "near k = (0.33, 0, 0.31)", "valence_spin_splitting_meV": 0, "valence_spin_splitting_coefficient_α_eV_Å": 0, "conduction_spin_splitting_meV": 0, "conduction_spin_splitting_coefficient_α_eV_Å": 0}, "ground_state": {"method": "r²SCAN+rVV10", "program": "dft", "energy_above_hull_meV_per_atom": 0, "magnetic_order": "none"}, "notes_on_the_results": {"notes": ["Without the coupling, neither edge is a threefold level that lies clear of the other bands, so no split-off energy is given."]}, "run_times": {"this_property": ["r²SCAN single point (14 atoms, 3×3×3 k-mesh): 8 s on 4 vCPUs (Intel Xeon).", "r²SCAN single point (14 atoms, 84 k-points): 7 s on 16 vCPUs (AMD EPYC).", "r²SCAN single point with band energies, 2 runs (14 atoms, 3×3×3 k-mesh): 8 s (bands at 45 k-points) and 14 s (bands at 77 k-points) on 16 vCPUs.", "r²SCAN single point with band energies (14 atoms, 3×3×3 k-mesh, bands at 20 k-points): 18 s on 4 vCPUs (Intel Xeon).", "r²SCAN+SOC single point with band energies (14 atoms, 3×3×3 k-mesh, with a search for the band edges over many further k-points): 16 s on 16 vCPUs (AMD EPYC).", "Together these used 14 vCPU-minutes."]}}